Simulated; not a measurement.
{"material": "amorphous SiO₂/largely crystalline HfO₂ with an oxide layer of 75% Dy and 25% Sn", "family": "dipole layers between amorphous silica and largely crystalline hafnia", "design": {"dopant": "Dy", "codopant": "Sn", "share": 25}, "added_cations_1e14_per_cm2": {"Dy": 5.44, "Sn": 1.81}, "method": "Learned potentials made this structure. NEP89 quenched the two films, and PET-MAD relaxed them, and then, with every mass set to 25 u, melted the middle of the stack at 5000 K, held it at 3200 K for 4.5 ps, cooled it to 1400 K in 9 ps and then to 100 K, and relaxed it. r²SCAN in our DFT code at 500 eV (PAW, Γ point, dipole correction) then relaxed it for up to 12 steps, towards 0.12 eV/Å. Atoms tagged 0 stayed where the potentials put them, and those tagged 2 moved as one body. The undoped stacks' and crystalline oxides' values were calculated beforehand in our DFT code, with the same PAW files. A threshold shift is the vacuum step of a blank, which is the same stack with a layer of HfO₂, less this stack's. The learned potential is poor for open 4f shells, so it melted Y in place of Dy, and only the DFT relaxation tells the two apart. There Dy is trivalent, with its 4f electrons held in the core, so their levels are left out of the gap.", "check_against_measurements": "This method missed its check: for six elements, differences between mean shifts were 0.32 V off, where 0.25 was allowed and predicting no change gives 0.44. That supports a large change's direction, and not its size. The other quantities are unchecked. Measured with Dy alone, in other stacks: about −0.25 V from a 1 nm cap, of which an unknown share reached the interface (Van Elshocht et al., Journal of Vacuum Science and Technology B 27, 209, 2009). No measured shift was compared for Sn.", "limits": "There is no silicon channel, gate metal or fixed charge, and the layer was put at the interface by hand. The potentials have no explicit long-range electrostatics. PET-MAD's energies favour large dipoles more than r²SCAN's do, so it probably exaggerates differences between layers. The slab's free faces can set its gap. The melt's height is fixed by an assumed volume for each oxide, which the added thickness mostly repeats.", "note": "This is one small glass. Its step scatters from glass to glass by 0.6 to 1.2 V, depending on the layer, so only the mean of many is a prediction. A state's shares are as our DFT code divides it among the atoms, and another division would give other shares.", "caution": "Some of these results are doubtful; see the notes after them.", "zero_of_the_shifts": "The blank only adds HfO₂ to HfO₂, which should shift nothing, yet its vacuum step lies 0.26 ± 0.05 V from that of the stack with no layer, for an unknown cause. So the zero of these shifts is unsure by about that much, and those from the blank were mostly more negative than the measured ones. This layer's mean shift is negative from the blank and positive from the stack with no layer, so the calculation doesn't show which way it moves a threshold.", "threshold_shift_of_all_cells_V": {"mean": -0.245, "standard_error": 0.073, "cells": 123, "mean_from_the_stack_with_no_layer": 0.01}, "r2SCAN": {"vacuum_step_hafnia_less_silica_eV": -1.004, "slab_gap_eV": 2.78, "highest_filled_state_shares": {"Si": 0.02, "O": 0.95, "Hf": 0.02, "Dy": 0.01, "Sn": 0.01}, "lowest_empty_state_shares": {"Si": 0.04, "O": 0.59, "Hf": 0.01, "Dy": 0.06, "Sn": 0.3}, "threshold_shift_V": -0.4, "largest_force_left_eV_per_angstrom": 0.267, "dopants": {"Dy": {"effective_coordination_number": 4.62, "oxygen_bond_angstrom": 2.229, "share_of_its_oxygens_on_Si": 0.48, "share_of_its_oxygens_on_Hf": 0.38}, "Sn": {"effective_coordination_number": 4.34, "oxygen_bond_angstrom": 1.978, "share_of_its_oxygens_on_Si": 0.56, "share_of_its_oxygens_on_Hf": 0.11}}, "Si_O_Si_bridges": 41, "oxygens_on_one_Si": 14, "O_O_bonds": 0}, "structure_from_the_learned_potentials": {"cell_angstrom": [10.5, 10.5, 29.0], "elements": "Si O Si O O Si Si O Si O O O O Si O Si O O O O Si O Si O O Si Si Si O O O O Si O O Si O O O Si O O O Si O Si O O O O O O O Si Si O O O O O O O Si Si Si O Si O O Si O O O Hf O O O Hf Hf O Hf O O O O O O O O O O Hf O O O Hf O O O Hf O O O O O Hf O O O Hf O Hf O Hf Hf O Hf O O O O O Hf Hf O Hf Hf O O O Hf O Hf Hf O O Hf O O O Hf O Hf Hf O O O Dy O O Dy Dy O Sn Dy O O Dy Dy O O Sn O O O", "tags": "000011000110111111111010000111101010110101001101010011001110000000001100122111212212122122211111112122112221221221221211122211112212211221222111111111111111111111111", "positions_angstrom": [[4.75, 7.036, 8.515], [2.42, 5.132, 5.769], [0.911, 1.338, 6.034], [9.968, 1.146, 5.265], [6.388, 0.548, 14.031], [7.391, 5.72, 9.235], [4.015, 5.354, 6.147], [6.361, 6.863, 8.725], [9.177, 10.267, 5.698], [10.437, 7.145, 9.824], [3.788, 10.278, 14.094], [8.077, 5.046, 7.868], [1.416, 4.459, 10.456], [3.877, 1.004, 10.839], [7.038, 4.508, 10.337], [10.232, 8.595, 13.114], [3.675, 4.562, 9.894], [9.718, 7.224, 12.414], [4.538, 0.922, 9.37], [1.646, 8.954, 9.593], [2.24, 4.938, 9.061], [4.184, 5.686, 7.756], [1.956, 9.052, 11.197], [8.884, 2.545, 7.98], [4.571, 6.675, 5.359], [6.017, 2.934, 6.122], [1.333, 4.062, 6.363], [4.808, 0.906, 13.651], [8.909, 9.37, 13.732], [9.411, 4.908, 11.381], [3.002, 10.244, 11.214], [9.097, 10.41, 7.338], [0.184, 2.566, 16.774], [2.568, 8.235, 5.378], [2.874, 2.259, 11.044], [8.727, 3.839, 7.007], [7.968, 10.203, 11.371], [7.087, 1.224, 9.515], [7.56, 3.459, 5.918], [9.508, 6.484, 10.972], [10.188, 4.301, 6.37], [4.996, 1.085, 12.013], [1.618, 2.688, 5.528], [0.97, 7.788, 8.731], [1.912, 6.438, 8.599], [8.278, 1.039, 10.566], [4.386, 8.223, 7.455], [8.468, 2.412, 11.36], [6.209, 0.022, 7.374], [9.671, 0.76, 9.765], [0.701, 8.116, 7.196], [10.209, 9.089, 5.178], [1.351, 2.586, 18.026], [2.799, 3.848, 11.095], [6.171, 10.5, 5.744], [0.667, 1.459, 7.634], [8.102, 6.771, 10.265], [3.947, 6.403, 14.178], [4.184, 7.346, 9.956], [5.818, 1.536, 5.283], [7.659, 10.104, 5.168], [1.819, 3.884, 7.884], [4.148, 8.184, 5.832], [5.887, 1.155, 8.484], [1.2, 8.951, 5.892], [4.926, 4.071, 5.73], [9.696, 1.158, 8.224], [5.078, 9.391, 5.243], [3.341, 4.46, 12.499], [8.06, 3.974, 11.584], [1.77, 10.483, 5.904], [5.759, 2.565, 7.693], [6.745, 9.538, 18.196], [4.352, 2.572, 23.407], [0.351, 9.575, 21.819], [4.218, 4.326, 19.857], [5.686, 4.614, 15.206], [5.385, 9.584, 19.712], [7.018, 7.822, 22.305], [1.456, 9.604, 18.199], [4.354, 6.07, 23.406], [3.208, 0.822, 23.829], [9.429, 4.275, 19.88], [5.651, 7.82, 23.777], [8.54, 7.779, 16.31], [0.354, 6.074, 21.819], [5.602, 9.574, 21.821], [9.48, 7.834, 19.783], [0.399, 4.322, 23.774], [8.128, 2.572, 22.016], [8.13, 6.072, 22.014], [2.813, 4.361, 18.318], [6.754, 7.792, 20.144], [6.738, 2.614, 18.189], [1.449, 6.116, 18.142], [5.38, 6.117, 19.746], [6.731, 4.386, 20.112], [1.485, 0.88, 20.153], [8.458, 4.322, 23.827], [0.148, 6.075, 19.68], [5.599, 2.573, 21.82], [3.21, 7.823, 23.828], [9.445, 0.893, 19.814], [1.474, 7.825, 20.149], [0.348, 2.571, 21.816], [9.603, 2.571, 23.404], [3.207, 4.322, 23.832], [3.989, 6.098, 18.21], [5.649, 4.321, 23.776], [9.606, 9.571, 23.407], [6.712, 0.832, 20.11], [9.603, 6.071, 23.404], [0.402, 0.823, 23.776], [7.951, 4.327, 18.377], [1.767, 4.322, 22.303], [2.88, 9.573, 22.017], [2.816, 0.798, 18.61], [5.602, 6.071, 21.819], [3.967, 9.71, 18.202], [0.567, 8.349, 14.493], [1.503, 4.287, 20.076], [8.46, 0.824, 23.831], [4.354, 9.572, 23.406], [7.017, 0.822, 22.306], [6.617, 6.158, 18.058], [0.082, 9.59, 19.682], [8.043, 7.869, 18.301], [4.649, 2.374, 14.34], [2.877, 2.573, 22.018], [2.881, 6.071, 22.017], [5.325, 2.582, 19.698], [5.65, 0.824, 23.778], [1.766, 0.821, 22.302], [2.772, 7.915, 18.4], [4.217, 7.864, 19.897], [8.129, 9.572, 22.023], [1.768, 7.822, 22.303], [4.196, 0.845, 20.075], [8.46, 7.819, 23.831], [0.401, 7.823, 23.775], [7.016, 4.322, 22.303], [9.246, 5.986, 18.104], [7.915, 0.827, 18.305], [0.068, 2.604, 19.753], [3.279, 7.845, 16.42], [7.486, 3.993, 13.082], [5.906, 8.054, 12.789], [9.634, 5.819, 15.984], [9.392, 2.624, 17.896], [0.588, 9.448, 12.032], [4.465, 6.674, 11.922], [2.822, 8.384, 14.41], [8.074, 4.407, 16.308], [3.883, 4.28, 14.453], [9.542, 9.896, 15.89], [0.268, 3.926, 15.951], [2.592, 7.858, 12.114], [7.051, 2.946, 14.99], [4.954, 6.352, 16.289], [8.003, 0.921, 16.286], [9.252, 9.656, 18.06], [7.077, 9.544, 12.936], [3.866, 2.495, 18.172], [0.343, 1.154, 16.061], [3.19, 4.589, 16.273]]}, "structure_after_r2SCAN": {"cell_angstrom": [10.5, 10.5, 29.0], "elements": "Si O Si O O Si Si O Si O O O O Si O Si O O O O Si O Si O O Si Si Si O O O O Si O O Si O O O Si O O O Si O Si O O O O O O O Si Si O O O O O O O Si Si Si O Si O O Si O O O Hf O O O Hf Hf O Hf O O O O O O O O O O Hf O O O Hf O O O Hf O O O O O Hf O O O Hf O Hf O Hf Hf O Hf O O O O O Hf Hf O Hf Hf O O O Hf O Hf Hf O O Hf O O O Hf O Hf Hf O O O Dy O O Dy Dy O Sn Dy O O Dy Dy O O Sn O O O", "tags": "000011000110111111111010000111101010110101001101010011001110000000001100122111212212122122211111112122112221221221221211122211112212211221222111111111111111111111111", "positions_angstrom": [[4.75, 7.036, 8.515], [2.42, 5.132, 5.769], [0.911, 1.338, 6.034], [9.968, 1.146, 5.265], [6.402, 0.664, 14.088], [7.401, 5.736, 9.215], [4.015, 5.354, 6.147], [6.361, 6.863, 8.725], [9.177, 10.267, 5.698], [10.437, 7.225, 9.854], [3.722, 10.691, 13.999], [8.077, 5.046, 7.868], [1.491, 4.543, 10.51], [3.948, 1.131, 10.868], [7.057, 4.526, 10.293], [10.315, 8.727, 13.01], [3.712, 4.503, 9.797], [9.666, 7.364, 12.397], [4.543, 0.993, 9.376], [1.739, 8.961, 9.515], [2.26, 4.931, 9.058], [4.184, 5.686, 7.756], [2.108, 9.101, 11.092], [8.884, 2.545, 7.98], [4.571, 6.675, 5.359], [6.017, 2.934, 6.122], [1.333, 4.062, 6.363], [4.896, 1.205, 13.643], [9.115, 9.707, 13.544], [9.418, 4.974, 11.372], [3.117, 10.316, 11.17], [9.097, 10.41, 7.338], [0.396, 3.266, 16.418], [2.568, 8.235, 5.378], [2.916, 2.35, 11.145], [8.727, 3.839, 7.007], [7.798, 10.24, 11.327], [7.099, 1.295, 9.486], [7.56, 3.459, 5.918], [9.49, 6.552, 10.979], [10.188, 4.301, 6.37], [5.107, 1.28, 11.993], [1.618, 2.688, 5.528], [0.97, 7.788, 8.731], [1.885, 6.424, 8.596], [8.24, 1.087, 10.576], [4.386, 8.223, 7.455], [8.44, 2.458, 11.398], [6.209, 0.022, 7.374], [9.636, 0.784, 9.78], [0.701, 8.116, 7.196], [10.209, 9.089, 5.178], [1.554, 3.237, 17.675], [2.903, 3.946, 11.108], [6.171, 10.5, 5.744], [0.667, 1.459, 7.634], [8.09, 6.808, 10.252], [3.995, 6.67, 14.083], [4.202, 7.334, 9.962], [5.818, 1.536, 5.283], [7.659, 10.104, 5.168], [1.819, 3.884, 7.884], [4.148, 8.184, 5.832], [5.887, 1.155, 8.484], [1.2, 8.951, 5.892], [4.926, 4.071, 5.73], [9.696, 1.158, 8.224], [5.078, 9.391, 5.243], [3.552, 4.656, 12.424], [8.051, 4.039, 11.559], [1.77, 10.483, 5.904], [5.759, 2.565, 7.693], [7.041, 10.286, 17.9], [4.633, 3.304, 23.05], [0.632, 10.308, 21.461], [4.492, 5.038, 19.567], [5.676, 5.022, 15.307], [5.654, 10.294, 19.364], [7.299, 8.554, 21.947], [1.768, 10.275, 17.81], [4.635, 6.803, 23.049], [3.49, 1.555, 23.472], [9.721, 5.02, 19.511], [5.932, 8.553, 23.419], [8.534, 8.495, 15.976], [0.635, 6.806, 21.461], [5.883, 10.307, 21.463], [9.777, 8.555, 19.449], [0.68, 5.054, 23.416], [8.409, 3.304, 21.658], [8.411, 6.805, 21.656], [3.078, 5.066, 17.986], [7.027, 8.522, 19.796], [7.001, 3.34, 17.801], [1.801, 6.87, 17.814], [5.65, 6.78, 19.372], [7.022, 5.09, 19.751], [1.771, 1.581, 19.789], [8.739, 5.055, 23.469], [0.454, 6.814, 19.319], [5.88, 3.306, 21.463], [3.491, 8.555, 23.471], [9.731, 1.6, 19.494], [1.774, 8.566, 19.796], [0.63, 3.303, 21.458], [9.884, 3.303, 23.046], [3.488, 5.055, 23.474], [4.376, 6.661, 17.71], [5.93, 5.053, 23.419], [9.887, 10.304, 23.05], [6.992, 1.587, 19.77], [9.884, 6.803, 23.046], [0.683, 1.556, 23.418], [8.24, 5.079, 18.028], [2.048, 5.055, 21.945], [3.161, 10.305, 21.659], [3.106, 1.504, 18.252], [5.883, 6.804, 21.462], [4.271, 10.432, 17.852], [0.646, 8.385, 14.371], [1.773, 4.997, 19.711], [8.741, 1.556, 23.474], [4.635, 10.305, 23.048], [7.298, 1.555, 21.948], [6.954, 6.878, 17.766], [0.408, 10.291, 19.32], [8.297, 8.586, 18.007], [4.824, 2.705, 14.298], [3.158, 3.305, 21.66], [3.162, 6.804, 21.659], [5.593, 3.309, 19.348], [5.931, 1.556, 23.42], [2.047, 1.554, 21.944], [3.109, 8.599, 18.001], [4.508, 8.519, 19.477], [8.41, 10.305, 21.665], [2.049, 8.554, 21.945], [4.479, 1.558, 19.725], [8.74, 8.552, 23.473], [0.682, 8.556, 23.417], [7.297, 5.054, 21.945], [9.578, 6.741, 17.719], [8.2, 1.554, 18.054], [0.338, 3.328, 19.404], [3.776, 8.495, 16.091], [7.408, 4.211, 13.005], [6.048, 8.114, 13.198], [9.835, 6.557, 15.573], [9.614, 3.326, 17.562], [0.738, 9.49, 11.932], [4.655, 6.792, 11.955], [2.909, 8.707, 14.205], [8.198, 5.208, 15.976], [3.963, 4.591, 14.444], [9.666, 10.647, 15.575], [0.317, 4.613, 15.582], [2.764, 7.946, 12.028], [7.176, 3.465, 15.06], [5.521, 7.097, 15.843], [8.192, 1.619, 15.991], [9.546, 10.368, 17.712], [7.15, 9.686, 13.049], [4.143, 3.209, 17.847], [0.513, 1.855, 15.682], [2.921, 4.851, 16.01]]}, "notes_on_the_results": {"known_limit": "Where our DFT code holds a lanthanide's 4f shell in the core, it uses pslibrary's PAW files with an added f projector. That projector was set by agreement with VASP, so a repeat in VASP isn't wholly independent. "}, "run_times": ["melt and quench of 2 cells with the learned potential PET-MAD, 64 runs (165 atoms): 2,145 to 5,283 s each on 4 vCPUs (AMD EPYC, Intel Xeon).", "r²SCAN relaxation in our DFT code, 126 runs (165 atoms): 118 to 1,327 s each on 16 vCPUs (AMD EPYC, Intel Xeon).", "HSE06 single point in our DFT code, 4 runs (165 atoms): 868 to 1,175 s each on 16 vCPUs (AMD EPYC, Intel Xeon)."]}